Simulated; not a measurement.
{"formula": "YCuP2", "space_group": "P4/nmm", "property": "surface energy and work function", "of": {"face": "(1 0 0)", "termination": "YCuP2, with YCuP2 at 1.86 Å beneath it as cut"}, "method": {"name": "r²SCAN on a slab", "program": "dft", "known_error": "In our r²SCAN tests, work functions were 0.2 eV too low on average and up to 0.7 (37 faces of 16 crystals), and five elements' mean surface energies within 21% of measurement; compounds' are untested."}, "notes": ["The surface stress is rough: in our test on one face of a metal, it went from 0.8 to 1.9 N/m with the mesh and the thickness.", "The slab is bare and stoichiometric. A learned potential (PET-OMat) chose its cut and starting positions, from which r²SCAN relaxed it, with its middle held. A reconstruction may have been missed, and no other thickness was tried.", "The remaining notes are on the crystal's structure and ground state.", "A real form can lie above another if it is made at high pressure or temperature. DFT can also misrank two forms, as r²SCAN puts rutile above anatase, and hcp Co above bcc."], "caution": "The crystal's structure or ground state is in some doubt; see the notes after the results.", "structure": {"origin_choice": 2, "cell": {"a": 3.716, "c": 9.772}, "sites": [["Y", "2c", 0.25, 0.25, 0.2688], ["Cu", "2a", 0.75, 0.25, 0], ["P", "2b", 0.75, 0.25, 0.5], ["P", "2c", 0.25, 0.25, 0.8478]], "relaxed_in": "r²SCAN", "starting_structure": "a measured one from the Crystallography Open Database", "slab": {"atoms": 24, "thickness_A": 11.1, "surface_cell": {"a": 3.72, "b": 9.77, "gamma": 90.0}}}, "values": {"surface_energy_J_per_m2": 1.42, "work_function_eV": 3.99, "tensile_surface_stress_averaged_over_directions_N_per_m": 0.3, "outer_atoms_move_out_from_slab_middle_A": {"Y": -0.15, "Cu": -0.18, "P": {"least": -0.16, "greatest": 0.18}}}, "ground_state": {"method": "r²SCAN", "program": "dft", "energy_above_hull_meV_per_atom": 29, "magnetic_order": "none"}, "notes_on_the_results": {"notes": ["The cut breaks 16.5 Y–P (2.86 to 2.93 Å), 5.5 Cu–Cu (2.63 Å), 5.5 Cu–P (2.38 Å), 5.5 P–P (2.63 Å) and 5.5 Y–Cu (3.22 Å) bonds per nm², for the two new faces together.", "The remaining notes are on the crystal's structure and ground state.", "The crystal's relaxation began in space group Cmme with 8 atoms in the primitive cell, and ended within 0.03 Å of the higher symmetry of space group P4/nmm.", "Another structure of this formula, one built by analogy in space group Pnma, lies 18 meV per atom below the crystal."]}, "run_times": {"this_property": ["The learned potential PET-OMat, first guess at the structure, which DFT may not use (8 atoms): 7 s on 4 vCPUs (Intel Xeon).", "The learned potential PET-OMat, screening and relaxations of candidate slabs, 3 runs (at most 112 atoms): from 34 s (1 face) to 2.7 min (12 faces) on 16 vCPUs (AMD EPYC), summing to 3.9 min.", "r²SCAN relaxation in a fixed cell, 3 runs (cell with vacuum): from 35 s (24 atoms, 40 k-points, 6 steps) to 56 s (40 atoms, 28 k-points, 6 steps) on 16 vCPUs (AMD EPYC), summing to 2.2 min.", "r²SCAN single point, 4 runs: from 23 s (16 atoms, 840 k-points) to 53 s (32 atoms, 120 k-points, cell with vacuum) on 16 vCPUs (AMD EPYC), summing to 2.3 min.", "r²SCAN single point, 2 runs (8 atoms): 43 s (1,620 k-points) and 1.8 min (1,595 k-points) on 4 vCPUs (AMD EPYC).", "Together these used 2.4 vCPU-hours.", "These runs were for 3 cuts of its faces together."]}}